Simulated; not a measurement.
{"formula": "GeO2", "space_group": "P3_121", "property": "core-level binding energy in X-ray photoemission", "of": {"line": "Ge 3d5/2"}, "method": {"name": "HSE06 without the valence electrons' spin–orbit coupling, with a core electron taken out of one atom in a supercell of 54 atoms, and the valence electrons relaxed (ΔSCF)", "program": "dft", "known_error": "In our tests without moments, this calculation in HSE06 put 15 measured lines of elements past Ti too low by 0.4 to 2.8 eV, so only differences between one element's crystals should be set against measurements."}, "notes": ["The hole leaves the supercell charged. The DFT code adds 0.74 eV for its periodic images, with the electrons' permittivity of 2.9 to 3.0 that it gives in r²SCAN.", "Counted from the valence band's top, an energy tells as much of that top as of the atom's charge, and a spectrum that is counted from the Fermi level would lie higher.", "The energies are the calculation's own, with no measured line to set their scale. In the supercell, the DFT code's search for a lower state of the electrons was off. Satellites, vibrations and surfaces are left out.", "The remaining notes are on the crystal's structure and ground state.", "A real form can lie above another if it is made at high pressure or temperature. DFT can also misrank two forms, as r²SCAN puts rutile above anatase, and hcp Co above bcc.", "The gap in r²SCAN is typically 20 to 30% too narrow, by our tests."], "structure": {"cell": {"a": 4.988, "c": 5.676}, "sites": [["Ge", "3a", 0.4511, 0, "1/3"], ["O", "6c", 0.093, 0.6969, 0.4233]], "relaxed_in": "r²SCAN", "starting_structure": "a measured one from the Crystallography Open Database"}, "values": {"binding_energy_from_the_valence_band_top_eV": 28.02, "counted_from": "the valence band's top"}, "ground_state": {"method": "r²SCAN", "program": "dft", "energy_above_hull_meV_per_atom": 58, "magnetic_order": "none"}, "notes_on_the_results": {"notes": ["The same calculation in plain r²SCAN gives 29.70 eV. Part of that difference is the core's own, and alike in all of the element's crystals.", "The remaining notes are on the crystal's structure and ground state.", "The crystal lies 58 meV per atom above another structure of this formula, one from the Materials Project in space group P4_2/mnm."]}, "run_times": {"this_property": ["HSE06 single point (9 atoms, 48 k-points): 10 s on 16 vCPUs (AMD EPYC).", "r²SCAN DFPT permittivity and Born charges with their ground state (9 atoms, 100 k-points, 100-point k-mesh for the density and further k-points of its own for the field's response): 15 s on 4 vCPUs (AMD EPYC).", "pydefect, image-charge correction: 2 s on 4 vCPUs (Intel Xeon).", "HSE06 ΔSCF core-level binding energy from a ground state and a spin-polarised core-hole run (54 atoms, 2×2×2 k-mesh): 8.1 min on 32 vCPUs (AMD EPYC).", "r²SCAN single point (9 atoms, 48 k-points): 6 s on 4 vCPUs (AMD EPYC).", "r²SCAN ΔSCF core-level binding energy from a ground state and a spin-polarised core-hole run (54 atoms, 2×2×2 k-mesh): 43 s on 16 vCPUs (AMD EPYC).", "Together these used 4.6 vCPU-hours."]}}